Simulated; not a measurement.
{"formula": "K2NaLiTe2", "space_group": "Ibam", "property": "band gap", "method": {"name": "HSE06, without phonons or spin–orbit coupling, but for the values that name the coupling", "program": "dft", "known_error": "In our tests on 150 semiconductors to which it gave 1 to 4 eV, HSE06 missed the measured gap by 0.3 eV on average, and was up to about 1 eV too narrow in ionic ones."}, "notes": ["The change that spin–orbit coupling makes to the gap is from HSE06 made self-consistent with it.", "In our tests on 16 gaps under 4 eV, HSE06 with the coupling was 0.2 eV narrower than measured on average, and it can be 1 eV narrower in an ionic crystal."], "values": {"band_gap_eV": 3.09, "gap_type": "direct", "valence_top_at": "Γ", "conduction_bottom_at": "Γ", "least_direct_gap_eV": 3.09, "band_gap_with_spin_orbit_eV": 2.83, "least_direct_gap_with_spin_orbit_eV": 2.83}, "structure": {"cell": {"a": 6.986, "b": 15.762, "c": 6.945}, "sites": [["K", "8j", 0.2474, 0.1707, 0], ["Na", "4a", 0, 0, 0.25], ["Li", "4b", 0.5, 0, 0.25], ["Te", "8j", 0.231, 0.3938, 0]], "relaxed_in": "r²SCAN+rVV10", "starting_structure": "a calculated one from the Alexandria database"}, "ground_state": {"method": "r²SCAN+rVV10", "program": "dft", "energy_above_hull_meV_per_atom": 16, "band_gap_eV": 2.84, "band_gap_with_spin_orbit_eV": 2.6, "magnetic_order": "none"}, "run_times": {"this_property": ["HSE06 single point with band energies (12 atoms, 32 k-points, bands at 4 k-points): 24 s on 16 vCPUs (Intel Xeon).", "HSE06 single point (12 atoms, 16 k-points): 10 s on 16 vCPUs (Intel Xeon).", "HSE06+SOC single point (12 atoms, 16 k-points): 48 s on 16 vCPUs (Intel Xeon).", "Together these used 22 vCPU-minutes."]}}